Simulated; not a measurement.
{"formula": "BAsO4", "space_group": "I-4", "property": "band gap under pressure", "method": {"name": "r²SCAN, from cells of slightly less and more volume with the shape and atoms relaxed, at 0 K", "program": "dft", "known_error": "In our tests of r²SCAN on nine mostly stiff crystals without moments, the gap's dE/d ln V was on average 1.0 eV from the measured one and its dE/dP 7 meV per GPa, though a soft crystal's error per GPa can be many times that."}, "notes": ["The remaining notes are on the crystal's structure and ground state.", "The gap in r²SCAN is typically 20 to 30% too narrow, by our tests."], "caution": "Some of these results are doubtful; see the notes after them.", "structure": {"cell": {"a": 4.486, "c": 6.813}, "sites": [["B", "2a", 0, 0, 0], ["As", "2c", 0, 0.5, 0.25], ["O", "8g", 0.1579, 0.2246, 0.1175]], "relaxed_in": "r²SCAN", "starting_structure": "a measured one from the Crystallography Open Database"}, "values": {"gap_slope_with_pressure_meV_per_GPa": 28.0, "gap_slope_with_log_volume_eV": -1.56, "least_direct_gap_slope_with_log_volume_eV": null, "hydrostatic_bulk_modulus_GPa": 55.7}, "measured": ["The measured bulk modulus is 49 ± 2 GPa, from lattice parameters under pressure (quoted by Cairns and Goodwin, Physical Chemistry Chemical Physics, 2015).", "Crystals usually soften as they warm, so a modulus that is measured at room temperature tends to lie below the true one at 0 K."], "ground_state": {"method": "r²SCAN", "program": "dft", "energy_above_hull_meV_per_atom": 0, "band_gap_eV": 5.52, "magnetic_order": "none"}, "notes_on_the_results": {"notes": ["With 2% less and more volume (steps of 0.02 in ln V), and the shape and atoms relaxed, the pressure changes by +1.15 and −1.08 GPa, which is a bulk modulus of 55.7 GPa. Each 1% of volume changes a by 0.46% and c by 0.08%.", "The r²SCAN gap changes by +31 meV when squeezed and by −31 meV when stretched, so dE/d ln V is −1.56 eV and dE/dP is 28.0 meV per GPa.", "The least direct gap changes by +4 meV when squeezed and by −52 meV when stretched. Those make no single slope. The squeezed side alone gives a dE/d ln V of −0.21 eV and the stretched side −2.59, and neither counts as a result.", "The remaining notes are on the crystal's structure and ground state.", "An estimate puts this formula's other structure higher. It rests on a stored DFT result in the DFT code's r²SCAN+rVV10, shifted by a fit to the scale of the DFT code's r²SCAN. Only the shift depends on a structure that a learned potential relaxed."]}, "run_times": {"this_property": ["r²SCAN relaxation in a fixed cell, 5 runs (6 atoms, 576 k-points): from 8 s (1 step) to 23 s (5 steps) on 4 vCPUs (AMD EPYC), summing to 78 s.", "r²SCAN single point with band energies, 3 runs (6 atoms, 5×5×5 k-mesh, bands at 62 k-points): 4 s each on 4 vCPUs (AMD EPYC), summing to 12 s.", "Together these used 6.0 vCPU-minutes."]}}